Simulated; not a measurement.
{"series": "Ions by the loss of X from Te(SiH3)X, in the gas", "what_changes": "the ligand X", "about": "These values are gathered from the members' own records, and the series may have further members that aren't given here. A pair of members is compared in the methods that have both. The methods disagree on it if two put it in opposite orders, each by more than any stated margin, and it's otherwise too close to tell if one is within that margin. Signs are counted likewise. A percentage is null where the mean size is within the margin. Agreement between methods doesn't show that they're right.", "quantities": [{"quantity": "the threshold at 0 K of dissociative attachment, with the electron on what is lost, in eV", "methods_and_checks": ["A threshold is the least energy that an electron has to bring for the parts at rest, with no barrier or resonance calculated, and a negative one means that the step gives out energy. Single points in PySCF, in a triple-zeta basis with diffuse functions (quadruple zeta for CCSD(T)), on ωB97X-D3(BJ) structures, with a shared spin–orbit shift and, unless the value is vertical, zero-point energy. A member may never have been made. Each ion has the lowest form that any start reached. Other isomers weren't searched for, and may lie lower. Thresholds of attachment aren't checked against measurements."], "members": [{"member": "e⁻ + TeH(SiH3) → Te(SiH3) + H⁻ (X = H)", "ωB97M-V": 1.92, "PBE0-D3(BJ)": 2.07, "r²SCAN-D4": 1.99, "B2GP-PLYP-D3(BJ)": 2.12, "CCSD(T)": 1.99}, {"member": "e⁻ + TeMe(SiH3) → Te(SiH3) + CH3⁻ (X = Me)", "ωB97M-V": 2.12, "PBE0-D3(BJ)": 2.26, "r²SCAN-D4": 2.14, "B2GP-PLYP-D3(BJ)": 2.19, "CCSD(T)": 2.12}, {"member": "e⁻ + Te(SiH3)2 → Te(SiH3) + SiH3⁻ (X = SiH3, silyl)", "ωB97M-V": 1.23, "PBE0-D3(BJ)": 1.36, "r²SCAN-D4": 1.28, "B2GP-PLYP-D3(BJ)": 1.45, "CCSD(T)": 1.27}, {"member": "e⁻ + Te(SiH3)Cl → Te(SiH3) + Cl⁻ (X = Cl)", "ωB97M-V": -1.1, "PBE0-D3(BJ)": -0.98, "r²SCAN-D4": -1.07, "B2GP-PLYP-D3(BJ)": -1.06, "CCSD(T)": -1.05}], "agreement": {"margin": 0.05, "all methods": {"on_each_member's_sign": {"agree": 4, "disagree": 0}, "on_each_pair's_order": {"agree": 6, "disagree": 0}}, "PBE0-D3(BJ) against ωB97M-V": {"on_each_member's_sign": {"agree": 4, "disagree": 0}, "on_each_pair's_order": {"agree": 6, "disagree": 0}, "mean_difference": 0.135, "mean_absolute_difference_as_percent_of_the_mean_size": 8.5, "mean_absolute_difference_in_changes_between_members_as_percent_of_their_mean_size": 1.0}, "r²SCAN-D4 against ωB97M-V": {"on_each_member's_sign": {"agree": 4, "disagree": 0}, "on_each_pair's_order": {"agree": 6, "disagree": 0}, "mean_difference": 0.0425, "mean_absolute_difference_as_percent_of_the_mean_size": 2.7, "mean_absolute_difference_in_changes_between_members_as_percent_of_their_mean_size": 1.6}, "B2GP-PLYP-D3(BJ) against ωB97M-V": {"on_each_member's_sign": {"agree": 4, "disagree": 0}, "on_each_pair's_order": {"agree": 6, "disagree": 0}, "mean_difference": 0.133, "mean_absolute_difference_as_percent_of_the_mean_size": 8.3, "mean_absolute_difference_in_changes_between_members_as_percent_of_their_mean_size": 6.5}, "CCSD(T) against ωB97M-V": {"on_each_member's_sign": {"agree": 4, "disagree": 0}, "on_each_pair's_order": {"agree": 6, "disagree": 0}, "mean_difference": 0.04, "mean_absolute_difference_as_percent_of_the_mean_size": 2.5, "mean_absolute_difference_in_changes_between_members_as_percent_of_their_mean_size": 2.1}}}, {"quantity": "the threshold at 0 K of dissociative ionisation, in eV", "methods_and_checks": ["A threshold is the least energy that an electron has to bring for the parts at rest, with no barrier or resonance calculated, and a negative one means that the step gives out energy. Single points in PySCF, in a triple-zeta basis with diffuse functions (quadruple zeta for CCSD(T)), on ωB97X-D3(BJ) structures, with a shared spin–orbit shift and, unless the value is vertical, zero-point energy. A member may never have been made. Each ion has the lowest form that any start reached. Other isomers weren't searched for, and may lie lower. The check that follows covers only the members that are marked as within it. On 16 measured thresholds of dissociative ionisation (of halomethanes, three hydrides and three carbonyls), ωB97M-V is off by a mean of 0.25 eV (2.1%), which passes the limit of 3% that was set beforehand, as do its trends."], "members": [{"member": "e⁻ + TeH(SiH3) → Te(SiH3)⁺ + H + 2 e⁻ (X = H)", "ωB97M-V": 11.21, "PBE0-D3(BJ)": 11.17, "r²SCAN-D4": 11.2, "B2GP-PLYP-D3(BJ)": 11.09, "CCSD(T)": 11.21}, {"member": "e⁻ + TeMe(SiH3) → Te(SiH3)⁺ + CH3 + 2 e⁻ (X = Me)", "ωB97M-V": 10.7, "PBE0-D3(BJ)": 10.71, "r²SCAN-D4": 10.53, "B2GP-PLYP-D3(BJ)": 10.6, "CCSD(T)": 10.67}, {"member": "e⁻ + Te(SiH3)2 → Te(SiH3)⁺ + SiH3 + 2 e⁻ (X = SiH3, silyl)", "ωB97M-V": 11.21, "PBE0-D3(BJ)": 11.19, "r²SCAN-D4": 11.07, "B2GP-PLYP-D3(BJ)": 11.16, "CCSD(T)": 11.15}, {"member": "e⁻ + Te(SiH3)Cl → Te(SiH3)⁺ + Cl + 2 e⁻ (X = Cl)", "ωB97M-V": 11.02, "PBE0-D3(BJ)": 11.05, "r²SCAN-D4": 11.03, "B2GP-PLYP-D3(BJ)": 10.91, "CCSD(T)": 10.97}], "agreement": {"margin": 0.05, "all methods": {"on_each_member's_sign": {"agree": 4, "disagree": 0}, "on_each_pair's_order": {"agree": 4, "disagree": 1, "too_close_to_tell": 1}}, "PBE0-D3(BJ) against ωB97M-V": {"on_each_member's_sign": {"agree": 4, "disagree": 0}, "on_each_pair's_order": {"agree": 5, "disagree": 0, "too_close_to_tell": 1}, "mean_difference": -0.005, "mean_absolute_difference_as_percent_of_the_mean_size": 0.2, "mean_absolute_difference_in_changes_between_members_as_percent_of_their_mean_size": 14.0}, "r²SCAN-D4 against ωB97M-V": {"on_each_member's_sign": {"agree": 4, "disagree": 0}, "on_each_pair's_order": {"agree": 4, "disagree": 0, "too_close_to_tell": 2}, "mean_difference": -0.0775, "mean_absolute_difference_as_percent_of_the_mean_size": 0.7, "mean_absolute_difference_in_changes_between_members_as_percent_of_their_mean_size": 39.0}, "B2GP-PLYP-D3(BJ) against ωB97M-V": {"on_each_member's_sign": {"agree": 4, "disagree": 0}, "on_each_pair's_order": {"agree": 5, "disagree": 0, "too_close_to_tell": 1}, "mean_difference": -0.095, "mean_absolute_difference_as_percent_of_the_mean_size": 0.9, "mean_absolute_difference_in_changes_between_members_as_percent_of_their_mean_size": 12.8}, "CCSD(T) against ωB97M-V": {"on_each_member's_sign": {"agree": 4, "disagree": 0}, "on_each_pair's_order": {"agree": 5, "disagree": 0, "too_close_to_tell": 1}, "mean_difference": -0.035, "mean_absolute_difference_as_percent_of_the_mean_size": 0.3, "mean_absolute_difference_in_changes_between_members_as_percent_of_their_mean_size": 11.6}}}, {"quantity": "the threshold at 0 K of dissociative attachment, with the electron on what remains, in eV", "methods_and_checks": ["A threshold is the least energy that an electron has to bring for the parts at rest, with no barrier or resonance calculated, and a negative one means that the step gives out energy. Single points in PySCF, in a triple-zeta basis with diffuse functions (quadruple zeta for CCSD(T)), on ωB97X-D3(BJ) structures, with a shared spin–orbit shift and, unless the value is vertical, zero-point energy. A member may never have been made. Each ion has the lowest form that any start reached. Other isomers weren't searched for, and may lie lower. Thresholds of attachment aren't checked against measurements."], "members": [{"member": "e⁻ + TeH(SiH3) → Te(SiH3)⁻ + H (X = H)", "ωB97M-V": 0.36, "PBE0-D3(BJ)": 0.31, "r²SCAN-D4": 0.31, "B2GP-PLYP-D3(BJ)": 0.32, "CCSD(T)": 0.34}, {"member": "e⁻ + TeMe(SiH3) → Te(SiH3)⁻ + CH3 (X = Me)", "ωB97M-V": -0.16, "PBE0-D3(BJ)": -0.15, "r²SCAN-D4": -0.36, "B2GP-PLYP-D3(BJ)": -0.16, "CCSD(T)": -0.2}, {"member": "e⁻ + Te(SiH3)2 → Te(SiH3)⁻ + SiH3 (X = SiH3, silyl)", "ωB97M-V": 0.35, "PBE0-D3(BJ)": 0.33, "r²SCAN-D4": 0.19, "B2GP-PLYP-D3(BJ)": 0.39, "CCSD(T)": 0.27}, {"member": "e⁻ + Te(SiH3)Cl → Te(SiH3)⁻ + Cl (X = Cl)", "ωB97M-V": 0.17, "PBE0-D3(BJ)": 0.19, "r²SCAN-D4": 0.14, "B2GP-PLYP-D3(BJ)": 0.15, "CCSD(T)": 0.09}], "agreement": {"margin": 0.05, "all methods": {"on_each_member's_sign": {"agree": 4, "disagree": 0}, "on_each_pair's_order": {"agree": 4, "disagree": 1, "too_close_to_tell": 1}}, "PBE0-D3(BJ) against ωB97M-V": {"on_each_member's_sign": {"agree": 4, "disagree": 0}, "on_each_pair's_order": {"agree": 5, "disagree": 0, "too_close_to_tell": 1}, "mean_difference": -0.01, "mean_absolute_difference_as_percent_of_the_mean_size": 9.6, "mean_absolute_difference_in_changes_between_members_as_percent_of_their_mean_size": 13.8}, "r²SCAN-D4 against ωB97M-V": {"on_each_member's_sign": {"agree": 4, "disagree": 0}, "on_each_pair's_order": {"agree": 4, "disagree": 0, "too_close_to_tell": 2}, "mean_difference": -0.11, "mean_absolute_difference_as_percent_of_the_mean_size": 42.3, "mean_absolute_difference_in_changes_between_members_as_percent_of_their_mean_size": 35.6}, "B2GP-PLYP-D3(BJ) against ωB97M-V": {"on_each_member's_sign": {"agree": 4, "disagree": 0}, "on_each_pair's_order": {"agree": 5, "disagree": 0, "too_close_to_tell": 1}, "mean_difference": -0.005, "mean_absolute_difference_as_percent_of_the_mean_size": 9.6, "mean_absolute_difference_in_changes_between_members_as_percent_of_their_mean_size": 14.9}, "CCSD(T) against ωB97M-V": {"on_each_member's_sign": {"agree": 4, "disagree": 0}, "on_each_pair's_order": {"agree": 5, "disagree": 0, "too_close_to_tell": 1}, "mean_difference": -0.055, "mean_absolute_difference_as_percent_of_the_mean_size": 21.2, "mean_absolute_difference_in_changes_between_members_as_percent_of_their_mean_size": 12.6}}}]}